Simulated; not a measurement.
{"formula": "MnMoS4", "space_group": "Cmm2", "property": "a calculation that gave no result", "of": {"calculation": "a fit to the energies of spin orders", "settings": {"transition": "Néel"}}, "method": {"name": "a fit to the energies of spin orders, for the crystal as relaxed in r²SCAN+rVV10", "program": "The DFT code for the ground state"}, "notes": ["The remaining notes are on the crystal's structure and ground state.", "r²SCAN+rVV10 can choose the wrong magnetic order, or give one to a crystal that really has none."], "caution": "Some of these results are doubtful; see the notes after them.", "structure": {"cell": {"a": 3.231, "b": 12.236, "c": 5.384}, "sites": [["Mn", "2a", 0, 0, 0], ["Mo", "2b", 0, 0.5, 0.4942], ["S", "4e", 0, 0.1227, 0.6728], ["S", "4e", 0, 0.3798, 0.1503]], "relaxed_in": "r²SCAN+rVV10", "starting_structure": "a calculated one from the Open Quantum Materials Database"}, "ground_state": {"method": "r²SCAN+rVV10", "program": "dft", "energy_above_hull_meV_per_atom": 188, "magnetic_order": "antiferromagnetic"}, "notes_on_the_results": {"notes": ["Those differ slightly, which adds to the error of any difference between the runs, and can by itself fail a check.", "The calculation in r²SCAN+rVV10 gave no ordering temperature. The couplings were to be fitted to the energies of collinear orders. 18 runs were made, in cells of up to 24 atoms, of which 16 are left out, for moments that changed their sizes or directions. The k-meshes have 100 to 162 points. That leaves too few to fix the couplings, so there are no values. Spins that turn over or change size with their order don't follow a Heisenberg model.", "The remaining notes are on the crystal's structure and ground state.", "Calculated moments can open a gap as narrow as this crystal's in one that is really a metal, as r²SCAN's do in TaSe₂, though a real gap may also be wider."]}, "run_times": {"this_calculation": ["r²SCAN+rVV10 single point, 5 runs (spin-polarised): from 15 s (6 atoms, 162 k-points) to 28 s (12 atoms, 100 k-points) on 4 vCPUs (Intel Xeon), summing to 1.7 min.", "r²SCAN+rVV10 single point, 6 runs (spin-polarised): from 11 s (12 atoms, 96 k-points) to 30 s (24 atoms, 48 k-points) on 16 vCPUs (Intel Xeon), summing to 2.0 min.", "r²SCAN+rVV10 single point, 4 runs (spin-polarised): from 56 s (6 atoms, 162 k-points) to 2.3 min (12 atoms, 100 k-points) on 4 vCPUs (Intel Xeon), summing to 7.2 min.", "r²SCAN+rVV10 single point, 3 runs (spin-polarised): from 37 s (12 atoms, 96 k-points) to 1.8 min (24 atoms, 48 k-points) on 16 vCPUs (Intel Xeon), summing to 4.2 min.", "Together these used 2.2 vCPU-hours."]}}